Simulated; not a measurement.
{"formula": "HgPdF4", "space_group": "P2_1/c", "property": "Bader charges", "method": {"name": "r²SCAN, with Bader's analysis of the density", "program": "our DFT code", "known_error": "In our tests on over 100 crystals, our DFT code's and VASP's mean charges of an element differed by 0.01 e in the median, and by about 0.3 e at most, in perchlorates, where our DFT code's match a calculation with all the electrons."}, "notes": ["A Bader charge is not an oxidation state: in a salt it's usually smaller, and in an alloy it also counts how the atoms share the space.", "Our own script averages the atoms' charges, and gives any maximum of the density on a bond between two like atoms of a non-metal or metalloid to those atoms.", "The values leave out spin–orbit coupling.", "The remaining notes are on the crystal's structure and ground state.", "With spin–orbit coupling a gap in r²SCAN is usually too narrow, so it needn't be nearer the real one than the gap without.", "r²SCAN can choose the wrong magnetic order, or give one to a crystal that really has none."], "caution": "The crystal's structure or ground state is in some doubt; see the notes after the results.", "values": {"mean_charges_e": {"Hg": 1.36, "Pd": 1.33, "F": -0.67}, "mean_basin_volumes_Å3": {"Hg": 17.8, "Pd": 14.7, "F": 12.8}}, "structure": {"cell": {"a": 5.493, "b": 5.458, "c": 5.58, "beta": 92.07}, "sites": [["Hg", "2a", 0, 0, 0], ["Pd", "2d", 0.5, 0, 0.5], ["F", "4e", 0.1673, 0.1689, 0.3652], ["F", "4e", 0.3429, 0.6891, 0.3009]], "relaxed_in": "r²SCAN", "starting_structure": "a calculated one from the Materials Project"}, "ground_state": {"method": "r²SCAN", "program": "our DFT code", "energy_above_hull_meV_per_atom": 14, "magnetic_order": "antiferromagnetic"}, "notes_on_the_results": {"notes": ["The remaining notes are on the crystal's structure and ground state.", "Without a U, the gap in r²SCAN of a compound with moments on an open d shell can be several times too narrow."]}, "run_times": {"this_property": ["Our DFT code, r²SCAN single point with Bader charges (12 atoms, 250 k-points, spin-polarised): 66 s on 16 vCPUs (Intel Xeon)."]}}